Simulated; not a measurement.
{"formula": "Sr2ScAsO6", "space_group": "Fm-3m", "property": "relaxed structure and formation energy", "method": {"name": "r²SCAN", "program": "dft", "known_error": "On oxides and halides in our tests, it missed measured formation enthalpies by 0.07 eV per atom and volumes by 1% on average. Its competing phases and elements may have used any of our builds. Put on one zero, their energies agreed within 0.13 meV per atom in nine of ten, but about one magnetic run in fifty ended in another state."}, "notes": ["A learned potential took the relaxation's first steps, and DFT finished it. No distortion of lower symmetry was looked for, except any that an order of spins or orbitals brings, so the crystal may be unstable against one.", "The hull is built from a list of measured and predicted phases of these elements, in the same method. Most of those were relaxed by a learned potential and then loosely by DFT, which in a few left the potential's cell as it was.", "In our tests the cohesive energies of 22 transition metals missed by 0.4 eV per atom on average, and a compound carries its elements' errors in proportion.", "Our list of phases has no other structure of this formula, so none was compared.", "The gap in r²SCAN is typically 20 to 30% too narrow, by our tests."], "values": {"formation_energy_eV_per_atom": -2.886, "energy_above_hull_meV_per_atom": 28, "cohesive_energy_eV_per_atom": 5.64, "band_gap_eV": 4.0, "gap_is_direct": false, "least_direct_gap_eV": 4.08, "density_g_per_cm3": 5.45, "volume_Å3_per_atom": 11.92, "magnetic_order": "none", "dimensions_of_bonding": 3, "is_polar": false, "nearest_neighbours_Å": {"As–O": 1.84, "Sc–O": 2.07, "Sr–O": 2.76}, "neighbours": {"Sr": "12 O at 2.76 Å [SrO₁₂ cuboctahedron]", "Sc": "6 O at 2.07 Å [ScO₆ octahedron]", "As": "6 O at 1.84 Å [AsO₆ octahedron]", "O": "1 As at 1.84 Å, 1 Sc at 2.07 Å (As–O–Sc 180°) and 4 Sr at 2.76 Å"}, "shortest_distances_of_other_pairs_Å": {"Sr–Sc": 3.38, "Sr–Sr": 3.91}, "lowest_mixture_of_other_formulas": [{"formula": "Sr3(AsO4)2", "space_group": "R-3m", "share_of_atoms": 0.65, "formation_energy_eV_per_atom": -2.519, "structure_is_from": "the Materials Project"}, {"formula": "SrSc2O4", "space_group": "Pnma", "share_of_atoms": 0.35, "formation_energy_eV_per_atom": -3.647, "structure_is_from": "the Materials Project"}], "energy_above_that_mixture_meV_per_atom": 28}, "structure": {"cell": {"a": 7.811}, "sites": [["Sr", "8c", 0.25, 0.25, 0.25], ["Sc", "4a", 0, 0, 0], ["As", "4b", 0.5, 0.5, 0.5], ["O", "24e", 0.265, 0, 0]], "relaxed_in": "r²SCAN", "before_relaxation": {"source": "a calculated one from the Alexandria database", "space_group": "Fm-3m", "cell": {"a": 7.903}, "sites": [["Sr", "8c", 0.25, 0.25, 0.25], ["Sc", "4a", 0, 0, 0], ["As", "4b", 0.5, 0.5, 0.5], ["O", "24e", 0.2641, 0, 0]]}}, "notes_on_the_results": {"notes": ["Through its 12 O, Sr shares faces with 6 Sr, 4 Sc and 4 As, and corners with 12 Sr. Through its 6 O, Sc shares faces with 8 Sr, and corners with 6 As. Through its 6 O, As shares faces with 8 Sr, and corners with 6 Sc.", "The formation energy is relative to fcc Sr (ferromagnetic in r²SCAN, unlike the real metal; the moments lower that metal by about 8 meV per Sr atom), hcp Sc (ferromagnetic in r²SCAN, unlike the real metal; the moments lower that metal by about 40 meV per Sc atom), black As (not its usual form) and O₂ molecules.", "No moments survive from a start with parallel spins.", "The band gap is indirect, from Γ to X. The least direct gap lies at X."]}, "run_times": {"relaxation_and_ground_state": ["The learned potential PET-MAD, first guess at the structure, which DFT may not use (10 atoms): 10 s on 4 vCPUs (AMD EPYC).", "r²SCAN single point, 2 runs (10 atoms): 7 s (4×4×4 k-mesh, spin-polarised) and 7 s (7×7×7 k-mesh) on 4 vCPUs (AMD EPYC).", "r²SCAN relaxation (10 atoms, 4×4×4 k-mesh, 4 steps): 7 s on 4 vCPUs (AMD EPYC).", "r²SCAN single point with band energies, 2 runs (10 atoms, 4×4×4 k-mesh): 6 s (bands at 6 k-points) and 7 s (bands at 33 k-points) on 4 vCPUs (AMD EPYC).", "Together these used 2.9 vCPU-minutes."]}}